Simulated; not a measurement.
{"material": "amorphous SiO₂/largely crystalline HfO₂ with an oxide layer of 50% Al and 50% Sc", "family": "dipole layers between amorphous silica and largely crystalline hafnia", "design": {"dopant": "Sc", "codopant": "Al", "share": 50}, "added_cations_1e14_per_cm2": {"Al": 3.63, "Sc": 3.63}, "method": "Learned potentials made this structure. NEP89 quenched the two films, and PET-MAD relaxed them, and then, with every mass set to 25 u, melted the middle of the stack at 5000 K, held it at 3200 K for 4.5 ps, cooled it to 1400 K in 9 ps and then to 100 K, and relaxed it. r²SCAN at 500 eV (PAW, Γ point, dipole correction) then relaxed it for up to 12 steps, towards 0.12 eV/Å. Atoms tagged 0 stayed where the potentials put them, and those tagged 2 moved as one body. The undoped stacks' and crystalline oxides' values were calculated beforehand in the DFT code, with the same PAW files. A threshold shift is the vacuum step of a blank, which is the same stack with a layer of HfO₂, less this stack's.", "check_against_measurements": "This method missed its check: for six elements, differences between mean shifts were 0.32 V off, where 0.25 was allowed and predicting no change gives 0.44. That supports a large change's direction, and not its size. The other quantities are unchecked. Measured with Al alone, in other stacks: +40 mV for each 10¹⁴/cm² (Suarez-Segovia et al., IEEE Electron Device Letters), and +0.12 V for 0.56 nm of its oxide (Zheng et al., IEEE Transactions on Electron Devices, 2022). Measured with Sc alone, in other stacks: −0.05 V for a whole film of its oxide, with fixed charge taken out (Adachi et al., ECS Transactions 11(4), 157, 2007).", "limits": "There is no silicon channel, gate metal or fixed charge, and the layer was put at the interface by hand. The potentials have no explicit long-range electrostatics. PET-MAD's energies favour large dipoles more than r²SCAN's do, so it probably exaggerates differences between layers. The slab's free faces can set its gap. The melt's height is fixed by an assumed volume for each oxide, which the added thickness mostly repeats.", "note": "This is one small glass. Its step scatters from glass to glass by 0.6 to 1.2 V, depending on the layer, so only the mean of many is a prediction. A state's shares are as the DFT code divides it among the atoms, and another division would give other shares.", "zero_of_the_shifts": "The blank only adds HfO₂ to HfO₂, which should shift nothing, yet its vacuum step lies 0.26 ± 0.05 V from that of the stack with no layer, for an unknown cause. So the zero of these shifts is unsure by about that much, and those from the blank were mostly more negative than the measured ones. This layer's mean shift is negative from the blank and positive from the stack with no layer, so the calculation doesn't show which way it moves a threshold.", "threshold_shift_of_all_cells_V": {"mean": -0.108, "standard_error": 0.071, "cells": 127, "mean_from_the_stack_with_no_layer": 0.156}, "r2SCAN": {"vacuum_step_hafnia_less_silica_eV": -1.0, "slab_gap_eV": 4.072, "highest_filled_state_shares": {"Si": 0.0, "O": 0.95, "Hf": 0.05, "Al": 0.0, "Sc": 0.0}, "lowest_empty_state_shares": {"Si": 0.02, "O": 0.25, "Hf": 0.05, "Al": 0.02, "Sc": 0.66}, "threshold_shift_V": -0.474, "largest_force_left_eV_per_angstrom": 0.236, "dopants": {"Al": {"effective_coordination_number": 3.87, "oxygen_bond_angstrom": 1.764, "share_of_its_oxygens_on_Si": 0.75, "share_of_its_oxygens_on_Hf": 0.25}, "Sc": {"effective_coordination_number": 4.74, "oxygen_bond_angstrom": 2.068, "share_of_its_oxygens_on_Si": 0.6, "share_of_its_oxygens_on_Hf": 0.55}}, "Si_O_Si_bridges": 37, "oxygens_on_one_Si": 22, "O_O_bonds": 0}, "structure_from_the_learned_potentials": {"cell_angstrom": [10.5, 10.5, 29.0], "elements": "Si Si O O O O O Si O O Si O O O Si O O O Si O O Si Si O O O O Si O O O O Si O Si O Si O Si O O O O O Si O Si Si Si O O Si Si O O O O O O Si O O O O O Si O Si Si O Si O O O O Hf O Hf Hf Hf O O O O O O Hf Hf Hf O O O Hf Hf Hf O O O O O Hf O O O O Hf Hf O O Hf O Hf O O O Hf Hf O O O Hf Hf O O Hf O Hf Hf O Hf O Hf O O O O O O O O O O O O O O Al O Sc O Sc O Al O Al Al O O O O Sc Sc O O", "tags": "00011101010000001100100100011011000111101101111110000000010110110001011022212212211211211212211211212222111122221212121212111122212211111111222211111111111111111111", "positions_angstrom": [[7.484, 8.54, 6.462], [7.099, 0.85, 6.451], [1.597, 6.34, 6.12], [7.33, 0.65, 17.551], [5.744, 2.79, 11.891], [7.734, 7.709, 14.532], [4.735, 9.194, 9.129], [0.922, 6.265, 12.267], [6.748, 2.186, 5.585], [9.676, 2.62, 11.584], [2.865, 2.581, 6.587], [6.34, 3.605, 7.695], [8.898, 7.745, 6.509], [1.711, 3.65, 6.151], [1.023, 4.974, 6.762], [5.766, 0.5, 7.351], [2.756, 9.202, 16.055], [9.133, 3.448, 18.475], [5.43, 6.338, 6.226], [4.28, 2.982, 5.947], [1.055, 0.703, 11.203], [6.027, 9.98, 8.601], [9.657, 0.68, 8.281], [9.688, 4.84, 10.072], [5.428, 6.012, 7.841], [2.886, 7.628, 8.077], [1.308, 4.886, 8.364], [4.222, 2.188, 12.049], [1.188, 6.389, 10.678], [9.919, 5.189, 6.57], [6.858, 10.41, 9.982], [8.873, 5.185, 16.574], [6.574, 5.019, 8.478], [10.076, 2.051, 9.075], [5.82, 3.424, 6.154], [1.463, 3.165, 10.36], [8.249, 9.748, 10.574], [3.799, 0.722, 12.651], [8.116, 3.906, 17.303], [6.456, 7.503, 5.796], [3.729, 1.968, 10.52], [7.866, 4.401, 12.127], [7.07, 8.876, 8.01], [2.394, 5.828, 12.849], [6.318, 4.309, 11.592], [6.501, 4.658, 10.022], [9.356, 4.289, 11.554], [0.705, 1.807, 15.188], [6.731, 8.691, 15.432], [3.097, 2.569, 8.187], [2.08, 8.963, 5.991], [1.762, 10.338, 6.821], [2.645, 7.499, 6.472], [8.332, 1.097, 7.471], [2.472, 10.2, 8.265], [7.482, 9.965, 5.651], [10.321, 6.966, 8.521], [2.666, 8.984, 10.548], [4.007, 6.961, 5.783], [0.413, 5.748, 9.43], [0.311, 7.592, 12.964], [2.395, 1.121, 6.066], [9.375, 10.052, 9.424], [3.558, 4.558, 10.183], [0.201, 0.15, 7.151], [9.241, 6.435, 7.399], [7.943, 5.784, 8.091], [0.394, 1.982, 10.519], [3.154, 8.936, 8.999], [8.251, 8.248, 11.202], [2.967, 3.143, 9.694], [5.884, 4.93, 5.498], [5.647, 4.268, 21.485], [5.65, 7.768, 21.479], [8.175, 0.775, 21.68], [0.216, 7.579, 19.349], [8.172, 7.773, 21.676], [4.391, 0.768, 23.063], [0.916, 0.828, 19.384], [9.641, 4.27, 23.074], [2.921, 7.765, 21.67], [1.597, 6.008, 19.78], [10.454, 1.196, 16.486], [0.4, 0.781, 21.481], [3.355, 3.971, 16.404], [0.977, 4.738, 17.58], [4.392, 4.266, 23.068], [6.888, 1.388, 15.525], [9.192, 10.245, 17.091], [5.681, 2.52, 23.442], [4.869, 1.38, 15.66], [0.396, 4.268, 21.491], [9.641, 7.771, 23.063], [3.552, 2.097, 16.998], [0.107, 4.413, 19.415], [3.241, 2.514, 23.497], [10.434, 1.327, 13.876], [8.044, 2.832, 16.109], [0.432, 9.523, 23.425], [7.525, 1.691, 13.726], [1.809, 9.519, 21.958], [0.399, 7.767, 21.481], [2.925, 0.771, 21.672], [3.242, 9.516, 23.483], [6.481, 6.09, 19.733], [6.194, 0.743, 19.216], [5.668, 4.17, 19.35], [4.864, 2.134, 18.454], [8.491, 6.026, 23.496], [9.644, 0.772, 23.066], [5.652, 0.778, 21.483], [1.805, 2.518, 21.971], [9.409, 8.346, 17.893], [5.68, 9.519, 23.43], [6.866, 2.531, 19.928], [7.057, 6.021, 21.968], [2.78, 5.795, 17.732], [8.172, 4.272, 21.688], [10.383, 5.029, 12.556], [3.242, 6.021, 23.494], [1.439, 8.01, 14.982], [7.06, 9.523, 21.966], [9.51, 6.072, 19.495], [4.786, 9.755, 18.676], [5.998, 7.882, 18.935], [9.667, 0.299, 18.916], [4.39, 7.766, 23.058], [1.804, 6.016, 21.97], [8.494, 9.522, 23.494], [2.972, 9.115, 18.054], [0.431, 6.023, 23.442], [7.057, 2.522, 21.973], [1.644, 9.403, 19.756], [7.01, 9.418, 19.831], [1.358, 2.694, 19.821], [10.203, 8.908, 15.483], [3.853, 4.656, 18.906], [4.127, 7.357, 18.232], [1.541, 7.592, 17.763], [7.77, 10.016, 15.428], [8.493, 2.521, 23.502], [5.68, 6.02, 23.435], [0.433, 2.518, 23.445], [2.921, 4.267, 21.685], [5.297, 5.362, 12.246], [0.122, 6.375, 15.313], [2.362, 10.124, 11.842], [2.644, 6.282, 15.591], [3.678, 10.336, 14.603], [5.357, 9.21, 14.844], [2.632, 4.486, 14.666], [6.806, 8.002, 16.939], [0.035, 4.824, 16.103], [8.769, 10.437, 12.02], [9.009, 1.437, 12.918], [3.644, 4.986, 11.865], [0.742, 3.518, 15.145], [3.426, 3.427, 12.846], [2.307, 1.478, 15.256], [2.399, 0.69, 17.975], [9.014, 7.246, 16.209], [8.948, 8.506, 13.021], [2.264, 9.31, 13.472], [6.631, 4.348, 17.65]]}, "structure_after_r2SCAN": {"cell_angstrom": [10.5, 10.5, 29.0], "elements": "Si Si O O O O O Si O O Si O O O Si O O O Si O O Si Si O O O O Si O O O O Si O Si O Si O Si O O O O O Si O Si Si Si O O Si Si O O O O O O Si O O O O O Si O Si Si O Si O O O O Hf O Hf Hf Hf O O O O O O Hf Hf Hf O O O Hf Hf Hf O O O O O Hf O O O O Hf Hf O O Hf O Hf O O O Hf Hf O O O Hf Hf O O Hf O Hf Hf O Hf O Hf O O O O O O O O O O O O O O Al O Sc O Sc O Al O Al Al O O O O Sc Sc O O", "tags": "00011101010000001100100100011011000111101101111110000000010110110001011022212212211211211212211211212222111122221212121212111122212211111111222211111111111111111111", "positions_angstrom": [[7.484, 8.54, 6.462], [7.099, 0.85, 6.451], [1.597, 6.34, 6.12], [7.623, 0.712, 17.281], [5.823, 2.862, 11.889], [7.797, 7.724, 14.223], [4.735, 9.194, 9.129], [1.02, 6.37, 12.187], [6.748, 2.186, 5.585], [9.813, 2.704, 11.602], [2.865, 2.581, 6.587], [6.34, 3.605, 7.695], [8.898, 7.745, 6.509], [1.711, 3.65, 6.151], [1.023, 4.974, 6.762], [5.766, 0.5, 7.351], [2.964, 9.341, 15.847], [9.344, 3.536, 18.19], [5.43, 6.338, 6.226], [4.28, 2.982, 5.947], [1.106, 0.764, 11.163], [6.027, 9.98, 8.601], [9.657, 0.68, 8.281], [9.722, 4.864, 10.07], [5.428, 6.012, 7.841], [2.886, 7.628, 8.077], [1.308, 4.886, 8.364], [4.298, 2.277, 11.96], [1.256, 6.43, 10.598], [9.919, 5.189, 6.57], [6.876, 10.433, 9.96], [8.99, 5.176, 16.244], [6.574, 5.019, 8.478], [10.076, 2.051, 9.075], [5.82, 3.424, 6.154], [1.529, 3.218, 10.326], [8.277, 9.786, 10.545], [3.84, 0.805, 12.495], [8.334, 3.851, 16.969], [6.456, 7.503, 5.796], [3.864, 2.093, 10.422], [7.953, 4.468, 12.138], [7.07, 8.876, 8.01], [2.504, 5.938, 12.721], [6.41, 4.368, 11.597], [6.562, 4.666, 10.019], [9.443, 4.36, 11.571], [0.85, 1.864, 15.167], [6.783, 8.731, 15.075], [3.097, 2.569, 8.187], [2.08, 8.963, 5.991], [1.762, 10.338, 6.821], [2.645, 7.499, 6.472], [8.332, 1.097, 7.471], [2.472, 10.2, 8.265], [7.482, 9.965, 5.651], [10.321, 6.966, 8.521], [2.662, 8.987, 10.535], [4.007, 6.961, 5.783], [0.431, 5.764, 9.414], [0.444, 7.722, 12.825], [2.395, 1.121, 6.066], [9.39, 10.027, 9.376], [3.607, 4.67, 10.07], [0.201, 0.15, 7.151], [9.241, 6.435, 7.399], [7.943, 5.784, 8.091], [0.456, 2.044, 10.479], [3.154, 8.936, 8.999], [8.315, 8.314, 11.199], [3.023, 3.234, 9.646], [5.884, 4.93, 5.498], [5.912, 4.438, 21.066], [5.914, 7.939, 21.06], [8.44, 0.945, 21.261], [0.284, 7.897, 18.941], [8.437, 7.943, 21.258], [4.656, 0.938, 22.644], [1.072, 0.98, 18.854], [9.905, 4.441, 22.656], [3.186, 7.935, 21.251], [1.814, 6.232, 19.358], [10.783, 1.234, 16.612], [0.665, 0.951, 21.062], [3.573, 4.103, 16.121], [1.161, 4.878, 17.254], [4.657, 4.436, 22.649], [7.075, 1.451, 15.295], [9.345, 10.161, 16.805], [5.945, 2.69, 23.024], [5.061, 1.46, 15.41], [0.661, 4.439, 21.073], [9.906, 7.942, 22.644], [3.791, 2.248, 16.727], [0.286, 4.615, 19.069], [3.506, 2.684, 23.078], [10.44, 1.277, 13.984], [8.467, 2.737, 15.818], [0.697, 9.693, 23.007], [7.614, 1.81, 13.503], [2.074, 9.689, 21.539], [0.663, 7.937, 21.062], [3.19, 0.942, 21.253], [3.507, 9.686, 23.065], [6.737, 6.198, 19.272], [6.412, 0.884, 18.904], [5.905, 4.297, 18.949], [5.073, 2.266, 18.197], [8.756, 6.197, 23.077], [9.909, 0.943, 22.647], [5.916, 0.949, 21.064], [2.07, 2.689, 21.552], [9.281, 8.229, 17.488], [5.945, 9.69, 23.011], [7.141, 2.685, 19.524], [7.322, 6.191, 21.549], [2.934, 5.961, 17.507], [8.437, 4.442, 21.27], [10.486, 5.134, 12.527], [3.507, 6.192, 23.075], [1.576, 8.115, 14.917], [7.324, 9.693, 21.548], [9.734, 6.27, 19.189], [5.041, 9.9, 18.323], [6.183, 8.025, 18.613], [10.071, -0.306, 18.656], [4.654, 7.936, 22.639], [2.069, 6.186, 21.552], [8.758, 9.692, 23.076], [3.208, 9.266, 17.817], [0.696, 6.193, 23.023], [7.321, 2.693, 21.554], [1.938, 9.603, 19.413], [7.256, 9.553, 19.448], [1.518, 2.824, 19.384], [10.236, 9.01, 15.204], [4.083, 4.792, 18.563], [4.259, 7.5, 18.025], [1.591, 7.851, 17.34], [7.837, 10.046, 15.104], [8.758, 2.691, 23.083], [5.945, 6.19, 23.016], [0.697, 2.688, 23.026], [3.186, 4.438, 21.266], [5.381, 5.439, 12.207], [0.235, 6.467, 15.081], [2.406, 10.186, 11.772], [2.782, 6.416, 15.383], [3.82, 10.425, 14.4], [5.44, 9.24, 14.428], [2.747, 4.593, 14.471], [6.791, 8.054, 16.572], [0.171, 4.914, 15.833], [8.878, 10.541, 11.915], [9.151, 1.491, 12.856], [3.744, 5.106, 11.743], [0.86, 3.547, 14.974], [3.483, 3.527, 12.708], [2.45, 1.574, 15.096], [2.721, 0.842, 17.731], [8.984, 7.179, 15.859], [9.131, 8.67, 12.97], [2.33, 9.413, 13.381], [6.796, 4.209, 17.175]]}, "run_times": ["melt and quench of 2 cells with the learned potential PET-MAD, 64 runs (164 atoms): 2,060 to 5,225 s each on 4 vCPUs (AMD EPYC, Intel Xeon).", "r²SCAN relaxation, 128 runs (164 atoms): 98 to 963 s each on 16 vCPUs (AMD EPYC, Intel Xeon).", "HSE06 single point, 4 runs (164 atoms): 377 to 1,376 s each on 16 vCPUs (AMD EPYC, Intel Xeon)."]}